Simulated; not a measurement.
{"formula": "Mg2HgS3", "space_group": "Fdd2", "property": "Seebeck coefficient against doping and temperature", "of": {"carriers": "holes"}, "method": {"name": "Boltzmann equation at a constant relaxation time, on r²SCAN's bands with spin–orbit coupling", "program": "The DFT code and BoltzTraP2 26.3.1", "known_error": "In our only tests with gaps over 1 eV in r²SCAN, on three oxides and TiCoSb, whose gaps reach 2.2 eV, it fell short of all 14 measured coefficients, typically by a third. Our checks add no k-points between the lines that a note describes, so a value can occasionally be off by several times what they show, above all where many bands cross near an edge, as in a supercell."}, "notes": ["Each mass is that of one parabolic band with as many holes and the same conductivity or Seebeck coefficient.", "The values without an axis are for grains of all orientations side by side.", "While one sign of carrier conducts, the coefficient depends on how the relaxation time changes with energy, and not on its length. The second set of values has scattering in proportion to the density of states, which in doped crystals missed measurements by more, nearly always falling short, and sometimes had the wrong sign.", "The highest power factor is sought among the dopings of 10¹⁷ to 10²¹ per cm³ that give the coefficient the carriers' own sign, and leave the Fermi level within 0.5 eV of the gap.", "Doping only moves the Fermi level in the static crystal's bands, which is crude at 10²¹ per cm³. Phonon drag and polarons are left out, and whether the crystal can be so doped or so heated isn't calculated.", "The remaining notes are on the crystal's structure and ground state.", "The gap in r²SCAN is typically 20 to 30% too narrow, by our tests."], "values": {"net_doping_per_cm3": [1e+18, 1e+19, 1e+20, 1e+21], "seebeck_coefficient_microvolt_per_K": {"300 K": [624, 426, 235, 84], "600 K": [718, 520, 324, 144], "900 K": [764, 566, 368, 177]}, "seebeck_coefficient_with_scattering_by_density_of_states_microvolt_per_K": {"300 K": [542, 346, 168, 33], "600 K": [650, 452, 258, 89], "900 K": [707, 509, 312, 128]}, "seebeck_coefficient_by_axis_microvolt_per_K": {"a": {"300 K": [618, 421, 226, 61], "600 K": [696, 498, 301, 119], "900 K": [744, 546, 348, 159]}, "b": {"300 K": [633, 437, 263, 151], "600 K": [786, 588, 393, 203], "900 K": [816, 618, 419, 218]}, "c": {"300 K": [631, 434, 247, 100], "600 K": [733, 535, 339, 154], "900 K": [773, 574, 376, 181]}}, "conductivity_over_relaxation_time_1e18_per_ohm_m_s": {"300 K": [0.018, 0.18, 1.7, 14], "600 K": [0.014, 0.14, 1.4, 12], "900 K": [0.011, 0.11, 1.1, 9.9]}, "conductivity_over_relaxation_time_by_axis_1e18_per_ohm_m_s": {"a": {"300 K": [0.032, 0.32, 3.2, 21], "600 K": [0.023, 0.23, 2.2, 17], "900 K": [0.016, 0.16, 1.6, 13]}, "b": {"300 K": [0.0033, 0.032, 0.3, 3.7], "600 K": [0.0038, 0.038, 0.39, 4.4], "900 K": [0.0041, 0.041, 0.41, 4.3]}, "c": {"300 K": [0.017, 0.17, 1.7, 16], "600 K": [0.015, 0.15, 1.5, 14], "900 K": [0.013, 0.13, 1.3, 12]}}, "fermi_level_below_the_valence_band_top_eV": {"300 K": [-0.12, -0.06, 0.01, 0.12], "600 K": [-0.3, -0.18, -0.06, 0.09], "900 K": [-0.51, -0.33, -0.15, 0.05]}, "conductivity_mass_in_electron_masses": {"300 K": [1.6, 1.6, 1.6, 2.1], "600 K": [2.0, 2.0, 2.1, 2.4], "900 K": [2.5, 2.5, 2.5, 2.9]}, "seebeck_mass_in_electron_masses": {"300 K": [2.7, 2.7, 2.8, 3.0], "600 K": [2.8, 2.8, 2.9, 2.9], "900 K": [2.7, 2.7, 2.7, 2.6]}, "highest_power_factor_over_relaxation_time_1e10_W_per_m_K2_s": {"300 K": 11, "600 K": 25, "900 K": 31}, "doping_at_that_power_factor_per_cm3": {"300 K": 3e+20, "600 K": 7e+20, "900 K": 9e+20}, "seebeck_coefficient_at_that_power_factor_microvolt_per_K": {"300 K": 151, "600 K": 165, "900 K": 183}, "gap_of_these_bands_eV": 2.19}, "structure": {"cell": {"a": 8.116, "b": 24.353, "c": 11.504}, "sites": [["Mg", "8a", 0, 0, 0], ["Mg", "8a", 0, 0, 0.4986], ["Mg", "16b", 0.0015, 0.1657, 0.4978], ["Hg", "16b", 0.0004, 0.3312, 0.4989], ["S", "16b", 0, 0.2455, 0.3684], ["S", "16b", 0.0102, 0.0811, 0.875], ["S", "16b", 0.0092, 0.4173, 0.8775]], "relaxed_in": "r²SCAN", "starting_structure": "a calculated one from the Alexandria database"}, "ground_state": {"method": "r²SCAN", "program": "dft", "energy_above_hull_meV_per_atom": 34, "magnetic_order": "none"}, "notes_on_the_results": {"notes": ["The bands have a gap of 2.19 eV, against a gap of 2.20 eV without spin–orbit coupling.", "The sums count the calculated bands' states within 1.2 eV of the band edges, with BoltzTraP2's limit on the Fermi function's argument (fd._FD_XMAX) set to 60. For the second set, our script finds the mean squared velocity at each energy in bins of 0.005 meV, on up to eight randomly shifted k-meshes.", "BoltzTraP2 interpolated the bands from 491 k-points that symmetry leaves distinct, and misses further points near the edges by about 2 meV. The crystal's lattice planes lie up to 12.2 Å apart, so each k-point near a band edge was put on a line of 16 across the zone, at right angles to those planes. As a check, the sums were repeated with lines of half as many, and with a Fourier series that is smoother from one line to the next, each time with other random shifts. That changes the given tables of Seebeck coefficients and conductivities by 2% or less, with a coefficient's size taken as at least 86 μV/K and at most 500."]}, "run_times": {"this_property": ["r²SCAN+SOC single point with band energies, 3 runs (24 atoms, 25 k-points): from 55 s (bands at 26 k-points) to 2.1 min (bands at 80 k-points) on 16 vCPUs (AMD EPYC), summing to 4.5 min.", "r²SCAN+SOC single point with band energies, 3 runs (24 atoms, 25 k-points, bands at 123 k-points): 3.4 to 15 min each on 16 vCPUs (Intel Xeon), summing to 27 min.", "BoltzTraP2, band interpolation and Boltzmann transport, 3 runs (24 atoms, 34 bands): from 15 s (265 irreducible k-points) to 23 s (491 irreducible k-points) on 4 vCPUs (AMD EPYC), summing to 55 s.", "Together these used 8.3 vCPU-hours."]}}